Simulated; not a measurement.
{"formula": "TiTaRh", "space_group": "C2/m", "property": "relaxed structure and formation energy", "method": {"name": "r²SCAN", "program": "dft", "known_error": "On alloys and other crystals with few anions or none in our tests, it missed measured formation enthalpies by 0.05 eV per atom and volumes by 1.5% on average. Its competing phases and elements may have used any of our builds. Put on one zero, their energies agreed within 0.13 meV per atom in nine of ten, but about one magnetic run in fifty ended in another state."}, "notes": ["A learned potential took the relaxation's first steps, and DFT finished it. No distortion of lower symmetry was looked for, except any that an order of spins or orbitals brings, so the crystal may be unstable against one.", "The values with spin–orbit coupling rest on a further run, with no atom moved. All the others leave it out.", "The hull is built from a list of measured and predicted phases of these elements, in the same method. Most of those were relaxed by a learned potential and then loosely by DFT, which in a few left the potential's cell as it was.", "In our tests the cohesive energies of 22 transition metals missed by 0.4 eV per atom on average, and a compound carries its elements' errors in proportion.", "The states at the Fermi level are averaged over about 0.1 eV.", "A label such as Rh1 counts that element's sites, in the structure's order.", "The formation energy is relative to ω-Ti (lower in r²SCAN than its usual form), bcc Ta and fcc Rh.", "Our list of phases has no other structure of this formula, so none was compared."], "values": {"formation_energy_eV_per_atom": -0.498, "energy_above_hull_meV_per_atom": 67, "cohesive_energy_eV_per_atom": 6.52, "band_gap_eV": 0.0, "states_at_fermi_level_per_eV_per_atom": 0.67, "unenhanced_sommerfeld_coefficient_mJ_per_K2_per_mol_of_atoms": 1.59, "density_g_per_cm3": 11.48, "volume_Å3_per_atom": 15.99, "magnetic_order": "none", "formation_energy_with_spin_orbit_eV_per_atom": -0.502, "band_gap_with_spin_orbit_eV": 0.0, "states_at_fermi_level_with_spin_orbit_per_eV_per_atom": 0.69, "dimensions_of_bonding": 3, "is_polar": false, "nearest_neighbours_Å": {"Ti–Rh": 2.7, "Ta–Rh": 2.72}, "neighbours": {"Ti": "4 Rh (2 at 2.70 and 2 at 2.72 Å), 4 Ti (2 at 2.81 and 2 at 3.15 Å) and 5 Ta at 2.81 to 3.16 Å", "Ta": "5 Rh (2 at 2.72, 2 at 2.74 and 1 at 3.29 Å), 4 Ta (2 at 2.81 and 2 at 3.15 Å) and 5 Ti at 2.81 to 3.16 Å", "Rh1": "4 Ti at 2.70 Å, 4 Ta at 2.72 Å and 4 Rh (2 at 3.12 and 2 at 3.15 Å)", "Rh2": "4 Ti at 2.72 Å, 6 Ta (4 at 2.74 and 2 at 3.29 Å) and 4 Rh (2 at 3.12 and 2 at 3.15 Å)"}, "lowest_mixture_of_other_formulas": [{"formula": "Ta3Rh", "space_group": "Pm-3n", "share_of_atoms": 0.444, "formation_energy_eV_per_atom": -0.364, "structure_is_by_analogy": true}, {"formula": "Ti2Rh", "space_group": "I4/mmm", "share_of_atoms": 0.333, "formation_energy_eV_per_atom": -0.667, "structure_is_from": "the Materials Project"}, {"formula": "TiRh", "space_group": "Cmcm", "share_of_atoms": 0.222, "formation_energy_eV_per_atom": -0.814, "structure_is_by_analogy": true}], "energy_above_that_mixture_meV_per_atom": 67}, "structure": {"cell": {"a": 10.267, "b": 3.148, "c": 6.234, "beta": 107.72}, "sites": [["Ti", "4i", 0.3402, 0, 0.1667], ["Ta", "4i", 0.3366, 0, 0.671], ["Rh", "2a", 0, 0, 0], ["Rh", "2c", 0, 0, 0.5]], "relaxed_in": "r²SCAN", "before_relaxation": {"source": "a calculated one from the Alexandria database", "space_group": "C2/m", "cell": {"a": 10.295, "b": 3.171, "c": 6.274, "beta": 107.76}, "sites": [["Ti", "4i", 0.3393, 0, 0.1663], ["Ta", "4i", 0.336, 0, 0.6707], ["Rh", "2a", 0, 0, 0], ["Rh", "2c", 0, 0, 0.5]]}}, "notes_on_the_results": {"notes": ["No lower state came from starting with parallel or opposed spins."]}, "run_times": {"relaxation_and_ground_state": ["The learned potential PET-MAD, first guess at the structure, which DFT may not use (6 atoms): 12 s on 4 vCPUs (AMD EPYC).", "r²SCAN single point, 8 runs (6 atoms): from 6 s (392 k-points, light settings) to 18 s (392 k-points, spin-polarised, light settings) on 4 vCPUs (AMD EPYC), summing to 96 s.", "r²SCAN single point, 4 runs (12 atoms, spin-polarised, light settings): from 7 s (196 k-points) to 19 s (240 k-points) on 16 vCPUs (AMD EPYC), summing to 53 s.", "r²SCAN relaxation, 2 runs (6 atoms): 12 s (972 k-points, 6 steps) and 14 s (432 k-points, 9 steps) on 16 vCPUs (AMD EPYC).", "r²SCAN single point with band energies (6 atoms, 525 k-points, bands at 614 k-points): 11 s on 16 vCPUs (AMD EPYC).", "r²SCAN single point with density of states (6 atoms, 225 k-points, 1,800-point k-mesh for the density of states): 8 s on 16 vCPUs (AMD EPYC).", "r²SCAN+SOC single point with density of states (6 atoms, 225 k-points, 1,800-point k-mesh for the density of states): 24 s on 16 vCPUs (AMD EPYC).", "Together these used 40 vCPU-minutes."]}}